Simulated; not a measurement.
{"formula": "CsFeCr2O8", "space_group": "P-3", "property": "altermagnetism and spin splitting", "method": {"name": "r²SCAN+U (U = 2.5 eV on Fe and 1 eV on Cr)", "program": "dft", "known_error": "Its classing of a given order agreed with a second analysis for all 137 antiferromagnets in our tests, so it is as sure as the calculated order and structure."}, "notes": ["These values belong to the calculated collinear order, which may well not be the real one, and another order would have others.", "The remaining notes are on the crystal's structure and ground state.", "In our tests on oxides, the gap in r²SCAN with a U missed measured ones by 0.5 eV on average, and was about as often too wide as too narrow.", "r²SCAN+U can choose the wrong magnetic order, or give one to a crystal that really has none."], "values": {"is_altermagnet": false, "largest_spin_moment_within_a_sphere_μB": 4.0}, "structure": {"cell": {"a": 5.31, "c": 8.208}, "sites": [["Cs", "1a", 0, 0, 0], ["Fe", "1b", 0, 0, 0.5], ["Cr", "2d", "1/3", "2/3", 0.2945], ["O", "2d", "1/3", "2/3", 0.0994], ["O", "6g", 0.0898, 0.3375, 0.3572]], "relaxed_in": "r²SCAN+U (U = 2.5 eV on Fe and 1 eV on Cr)", "starting_structure": "a calculated one from the Alexandria database"}, "ground_state": {"method": "r²SCAN+U", "program": "dft", "energy_above_hull_meV_per_atom": 0, "magnetic_order": "antiferromagnetic"}, "notes_on_the_results": {"notes": ["In the calculated order, spins are opposed in 2/3 of the Fe–Fe pairs at 5.31 Å. The real crystal's pattern can be another.", "It isn't an altermagnet, since a translation takes one spin's atoms to the other's, which makes the two spins' bands the same at every k-point. None of the orders that were searched is one."]}}